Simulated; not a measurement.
{"formula": "C4H8F2O6Pb2S2", "space_group": "C2/c", "property": "band gap", "method": {"name": "HSE06, without phonons or spin–orbit coupling, but for the values that name the coupling", "program": "dft", "known_error": "In our tests on ten halides of Tl or Pb, HSE06 without spin–orbit coupling missed the measured gap by 0.3 eV on average, either way."}, "notes": ["HSE06's band edges were sought on its k-mesh, at points where the ground state's bands lie at or near their edges, and where its own levels pointed to a narrower gap. So a place that symmetry doesn't fix is usually taken from those bands, and is only rough.", "The change that spin–orbit coupling makes to the gap is from HSE06 made self-consistent with it.", "In our tests on five halides of Tl or Pb, HSE06's gap with the coupling was 0.4 to 1.0 eV narrower than the measured one.", "Coordinates of k are in the reciprocal axes of the conventional cell."], "structure": {"cell": {"a": 26.569, "b": 4.567, "c": 8.714, "beta": 97.57}, "sites": [["Pb", "8f", 0.2041, 0.0159, 0.3571], ["H", "8f", 0.0256, 0.2754, 0.1153], ["H", "8f", 0.0292, 0.2759, 0.9152], ["H", "8f", 0.0698, 0.234, 0.6414], ["H", "8f", 0.0731, 0.2336, 0.4389], ["C", "8f", 0.0251, 0.4181, 0.0141], ["C", "8f", 0.0701, 0.3728, 0.5394], ["O", "8f", 0.1249, 0.2482, 0.2082], ["O", "8f", 0.1297, 0.2535, 0.9313], ["O", "8f", 0.1699, 0.3555, 0.5951], ["S", "8f", 0.1281, 0.431, 0.0714], ["F", "8f", 0.2481, 0.4623, 0.8759]], "relaxed_in": "r²SCAN+rVV10", "starting_structure": "a measured one from the Crystallography Open Database"}, "values": {"band_gap_eV": 5.91, "gap_type": "indirect, but nearly direct", "valence_top_at": "zone-boundary point k = (0.5, 0.5, 0)", "conduction_bottom_at": "near k = (0.5, 0.4, −0.17)", "least_direct_gap_eV": 5.92, "least_direct_gap_at": "zone-boundary point k = (0.5, 0.5, 0)", "band_gap_with_spin_orbit_eV": 5.32, "gap_type_with_spin_orbit": "indirect", "least_direct_gap_with_spin_orbit_eV": 5.37}, "ground_state": {"method": "r²SCAN+rVV10", "program": "dft", "energy_above_hull_meV_per_atom": 115, "band_gap_eV": 4.99, "band_gap_with_spin_orbit_eV": 4.4, "magnetic_order": "none"}, "notes_on_the_results": {"notes": ["At their nearest, the two edges' k-points lie 0.18 Å⁻¹ apart."]}, "run_times": {"this_property": ["HSE06 single point with band energies, 2 runs (48 atoms): 43 s (10 k-points, bands at 3 k-points) and 50 s (15 k-points, bands at 4 k-points) on 16 vCPUs (AMD EPYC).", "HSE06+SOC single point with band energies (48 atoms, 10 k-points, bands at 3 k-points): 9.2 min on 8 vCPUs (AMD EPYC).", "Together these used 98 vCPU-minutes."]}}